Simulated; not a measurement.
{"film": "porous organosilicate glass (SiCOH) with two methyl groups to three Si", "guest": "Co", "charge": "0", "method": "Plane-wave PAW DFT in our DFT code, at Γ, in fixed periodic cells with one added atom of the guest. Many starts were proposed by a learned potential, and r²SCAN found every structure here, with a cutoff of 330 eV, coarse grids and a held total spin. Energies are single points at those structures, with a free spin and the program's search for lower electronic states, in r²SCAN, r²SCAN+rVV10 and PBEsol at 570 eV, and in HSE06 and DD-PBE0 at 510 eV. (The cutoffs are smooth, and the program's warnings quote their upper ends, 10% higher.) Another method may prefer another site, spin or path than r²SCAN's. DD-PBE0 is PBE0 with 1/ε∞ of exact exchange, here 0.54. A full shell with a wide gap was tested for a magnetic state only in r²SCAN. There is no spin–orbit coupling, and no thermal or zero-point term. A cell's highest filled and lowest empty Kohn–Sham levels are given where they lie at the guest, shifted for its images, which can put them outside the gap.", "cells": "The film is modelled by 5 periodic cells, with no surface, which were chosen from 12 for a low energy and a wide gap. Each was built from chosen groups, with no dangling bond, by Wooten, Winer and Weaire's bond switching on our own rough springs, at a chosen 1.12 g/cm³ and around a pore about 1 nm wide, so its chemistry is assumed, and a deposited film has more defects. The learned potential PET-MAD-S 1.6 then relaxed each, with or without a brief anneal, and kept whichever of 50 or more local disturbances lowered it, and r²SCAN+rVV10 relaxed it to zero stress. This record uses 3 of them.", "check_against_measurements": "This film and charge haven't been checked. In the method's main check, which it missed, singly charged ions' barriers in SiO₂ and As₂Se₃ were about a quarter too low. Six looser comparisons were from 56% too low to 31% too high, and four disputed or doubtful measurements were missed by factors of 2 to 9.", "known_errors": "Cells' barriers scatter by a median 21% of their mean. A missed chain leaves a barrier too high, and a missed site too low. Searched twice as hard from another seed, 11 barriers under 2.8 eV moved by a mean of 7% (37% at worst). Higher ones are usually too high: 11 moved by a mean of 12% (39% at worst), mostly downwards. The RPA, at r²SCAN's structures, differed from 113 full shells' barriers by a mean of 4%, and VASP's r²SCAN from 14 barriers by 1%. In cells four times as large, 9 barriers at charge +1 moved by a mean of 1.4%, and 3 other saddles weren't found again. Real films have rarer and deeper traps, and other defects, than a few small cells do.", "film_alone": {"atoms_in_a_cell": {"Si": 27, "C": 18, "O": 45, "H": 54}, "density_g_per_cm3": 1.29, "r²SCAN_permittivity_at_Γ_as_a_median_of_three_cells": {"static": 2.59, "optical": 1.85}, "gap_at_Γ_eV": {"r²SCAN": 6.39, "r²SCAN+rVV10": 6.26, "PBEsol": 5.65, "HSE06": 7.02, "DD-PBE0": 10.24}}, "definitions": "A cell's barrier is the highest top on the lowest chain of hops found that takes the guest from its lowest site to a site at least 10 Å away, and counts from the lowest site. The search, in r²SCAN, pulled the guest from the low sites in many directions, ran elastic bands between some of them, converged the saddles that mattered, and relaxed to both sides of each. The other methods were run only at the first site and r²SCAN's one or two highest tops, so they can miss their own highest. It's that atom's own barrier, with no field and no other defect. The charge is the whole cell's, and the barrier has no correction for its images. The film's strain energy is that of its atoms as they stand, with the guest taken away, over the untouched film. Its lasting change compares the last site with the first, each emptied and relaxed. Two of the film's atoms count as bonded up to 0.33 Å over their covalent radii's sum, unless both are Si, Ge, B or P and they share two or more N, O or C neighbours. A bond is listed as broken or made only if their distance also changes by over 0.5 Å, and a metal's contacts with metals, Si or Ge aren't listed.", "this_charge's_mean_energy_over_the_stablest_at_mid-gap_eV": {"r²SCAN": 0.5, "HSE06": 1.0}, "mean_barrier_eV": {"r²SCAN+rVV10": 2.48, "PBEsol": 2.77, "DD-PBE0": 2.72}, "methods_spread_percent_of_r²SCAN's": 14, "methods_agree_on_the_cells'_order": false, "rates": {"about": "log₁₀ of the rate a second of such a move, from each method's mean barrier, with an assumed prefactor of 10¹³ a second, no field, and the film and the charge unchanged. An error of 0.2 eV is 1.5 powers of ten at 400 °C.", "100 °C": {"r²SCAN": -19.8, "r²SCAN+rVV10": -20.5, "PBEsol": -24.4, "HSE06": -20.4, "DD-PBE0": -23.7, "r²SCAN's_slowest_and_fastest_cells": [-20.4, -19.4]}, "400 °C": {"r²SCAN": -5.2, "r²SCAN+rVV10": -5.6, "PBEsol": -7.7, "HSE06": -5.5, "DD-PBE0": -7.4, "r²SCAN's_slowest_and_fastest_cells": [-5.5, -5.0]}}, "by_cell": {"cell 1": {"search": "64 pulls and 3 bands met 88 sites and 4 converged saddles, in 5,289 force calls, of which the last 3,937 gained little or nothing.", "barrier_eV": {"r²SCAN+rVV10": 2.42, "PBEsol": 2.56, "HSE06": 2.88, "DD-PBE0": 3.42}, "r²SCAN": {"lowest_site": {"film's_bonds_changed": {"broken": {"C–H": 1}}, "neighbours_Å": "H 1.58, C 2.01, O 2.23, O 2.27", "guest's_Bader_charge_e": 0.93, "cell's_moment_μB": 3.0, "guest's_Hirshfeld_moment_μB": 2.63, "highest_filled_level": {"over_the_film's_valence_edge_eV": 3.03, "share_on_the_guest": 0.31}, "lowest_empty_level": {"over_the_film's_valence_edge_eV": 5.23, "share_on_the_guest": 0.66}, "film's_strain_energy_eV": 5.11}, "highest_top": {"distance_from_the_lowest_site_Å": 4.4, "film's_bonds_changed_since_then": "none", "neighbours_Å": "H 1.54, O 2.06, O 2.25", "guest's_Bader_charge_e": 0.6, "cell's_moment_μB": 3.0, "guest's_Hirshfeld_moment_μB": 2.08, "highest_filled_level": {"over_the_film's_valence_edge_eV": 3.91, "share_on_the_guest": 0.72}, "film's_strain_energy_eV": 5.12, "atoms_within_3.6_Å_of_the_guest_xyz": "H 0.56 -0.42 -1.38; O 0.10 0.23 2.05; O -0.56 2.09 -0.64; Si 0.98 -1.13 2.39; H -1.33 -2.04 -1.44; O 0.22 -2.37 1.67; H 2.82 -0.70 0.83; Si -0.74 2.13 -2.29; Si -0.43 3.16 0.58; Si -1.02 1.22 2.83; H -2.85 -1.28 -1.01; O -1.76 0.96 -2.69; O -1.15 2.54 1.88; C -2.29 -1.74 -1.83; C 2.73 -0.95 1.88; H 2.23 -2.62 -0.86"}, "hops": [{"top_is": "the highest point of a pull or a band, as no saddle converged", "neighbours_at_the_top_Å": "H 1.54, O 2.06, O 2.25", "next_site_eV": 2.05, "neighbours_there_Å": "H 1.53, O 2.02", "guest_moves_Å": 7.5, "film's_largest_move_Å": 6.3, "lesser_sites_passed": 2}, {"top_eV": 2.38, "neighbours_at_the_top_Å": "H 1.54, H 1.89, H 2.16, O 2.37", "next_site_eV": 2.09, "neighbours_there_Å": "H 1.53, O 2.02", "guest_moves_Å": 5.6, "film's_largest_move_Å": 5.2, "lesser_sites_passed": 2}], "film's_bonds_changed_at_the_end": "none", "lasting_change_in_the_film_eV": 4.38}}, "cell 2": {"search": "54 pulls and 3 bands met 87 sites and 6 converged saddles, in 5,086 force calls, of which the last 4,052 gained little or nothing.", "barrier_eV": {"r²SCAN+rVV10": 2.48, "PBEsol": 2.59, "HSE06": 2.49, "DD-PBE0": 3.0}, "r²SCAN": {"lowest_site": {"film's_bonds_changed": {"broken": {"C–H": 1}}, "neighbours_Å": "H 1.57, C 2.00, O 2.29, O 2.31", "guest's_Bader_charge_e": 0.92, "cell's_moment_μB": 3.0, "guest's_Hirshfeld_moment_μB": 2.61, "highest_filled_level": {"over_the_film's_valence_edge_eV": 2.85, "share_on_the_guest": 0.3}, "lowest_empty_level": {"over_the_film's_valence_edge_eV": 4.98, "share_on_the_guest": 0.64}, "film's_strain_energy_eV": 5.07, "atoms_within_3.6_Å_of_the_guest_xyz": "H 0.66 0.38 -1.37; C -0.61 -1.86 0.40; O 1.33 0.63 1.76; O -1.88 1.26 0.45; H 0.28 -2.51 0.35; H -1.32 -2.18 -0.37; Si -1.33 -1.77 2.05; H 0.09 2.58 -1.73; Si 0.59 0.25 3.19; O -0.20 -1.13 3.07; Si -1.68 2.83 -0.06; O -2.61 -0.73 2.04; Si -3.11 0.63 1.36; Si 2.80 1.38 1.62; O 3.01 1.83 0.10; C -0.93 2.94 -1.73"}, "highest_top": {"distance_from_the_lowest_site_Å": 7.7, "film's_bonds_changed_since_then": "none", "neighbours_Å": "H 1.53, O 2.21", "guest's_Bader_charge_e": 0.45, "cell's_moment_μB": 1.0, "guest's_Hirshfeld_moment_μB": 2.0, "highest_filled_level": {"over_the_film's_valence_edge_eV": 4.11, "share_on_the_guest": 0.78}, "film's_strain_energy_eV": 4.86}, "hops": [{"top_eV": 0.97, "top_is": "the highest point of a pull or a band, as no saddle converged", "neighbours_at_the_top_Å": "H 1.57, H 1.95, C 1.98", "next_site_eV": 0.19, "neighbours_there_Å": "H 1.57, C 1.99, O 2.17, O 2.34", "guest_moves_Å": 3.7, "film's_largest_move_Å": 4.5, "lesser_sites_passed": 2}, {"top_is": "the highest point of a pull or a band, as no saddle converged", "neighbours_at_the_top_Å": "H 1.53, O 2.21", "next_site_eV": 1.96, "neighbours_there_Å": "H 1.53, O 2.04", "guest_moves_Å": 4.8, "film's_largest_move_Å": 4.9}, {"top_eV": 2.14, "top_is": "the highest point of a pull or a band, as no saddle converged", "neighbours_at_the_top_Å": "H 1.53, O 2.06, O 2.45", "next_site_eV": 2.01, "neighbours_there_Å": "H 1.53, O 2.03", "guest_moves_Å": 2.0, "film's_largest_move_Å": 3.4, "lesser_sites_passed": 1}], "film's_bonds_changed_at_the_end": "none", "lasting_change_in_the_film_eV": 0.06}}, "cell 3": {"search": "82 pulls and 2 bands met 101 sites and 13 converged saddles, in 6,244 force calls, of which the last 3,875 gained little or nothing.", "barrier_eV": {"r²SCAN+rVV10": 2.55, "PBEsol": 3.17, "HSE06": 2.04, "DD-PBE0": 1.72}, "r²SCAN": {"lowest_site": {"film's_bonds_changed": {"broken": {"C–H": 1}}, "neighbours_Å": "H 1.46, C 1.95, O 2.04, O 2.13", "guest's_Bader_charge_e": 0.7, "cell's_moment_μB": 1.0, "guest's_Hirshfeld_moment_μB": 1.08, "highest_filled_level": {"over_the_film's_valence_edge_eV": 3.57, "share_on_the_guest": 0.87}, "lowest_empty_level": {"over_the_film's_valence_edge_eV": 5.85, "share_on_the_guest": 0.87}, "film's_strain_energy_eV": 4.98, "atoms_within_3.6_Å_of_the_guest_xyz": "H 0.58 0.04 -1.34; C 0.40 1.90 0.11; O 0.34 -2.01 -0.03; O -1.09 -0.10 1.83; H -0.46 2.40 -0.36; H 0.45 2.21 1.16; Si 1.38 -2.23 -1.35; Si 1.90 2.18 -0.87; O -3.07 0.48 0.19; Si -0.19 -0.75 3.04; Si -2.63 0.55 1.76; Si 0.02 -3.08 1.20; O 3.09 1.12 -0.48; O 2.79 -1.51 -1.02; O 1.19 0.04 3.17; H -1.13 1.47 -2.86; O 0.08 -2.29 2.61; O 3.08 -0.71 1.47; Si 3.48 -0.38 -0.08; H 0.91 -0.87 -3.35; H -0.42 -1.95 -2.97"}, "highest_top": {"distance_from_the_lowest_site_Å": 9.1, "film's_bonds_changed_since_then": "none", "neighbours_Å": "H 1.54, H 1.89, O 2.29", "guest's_Bader_charge_e": 0.44, "cell's_moment_μB": 1.0, "guest's_Hirshfeld_moment_μB": 1.97, "highest_filled_level": {"over_the_film's_valence_edge_eV": 3.8, "share_on_the_guest": 0.75}, "film's_strain_energy_eV": 4.68, "atoms_within_3.6_Å_of_the_guest_xyz": "H -0.47 -0.46 1.39; H 1.03 1.50 -0.50; O 0.89 -1.20 -1.73; H -0.39 1.56 -1.64; C 0.71 1.52 -1.58; Si 1.42 0.13 -2.56; H -0.26 3.06 0.83; Si 1.64 -2.56 -1.21; H 1.06 2.50 -1.91; H 2.46 -0.95 2.26; O 0.57 -3.47 -0.47; O 2.88 -2.15 -0.24"}, "hops": [{"top_eV": 1.2, "top_is": "the highest point of a pull or a band, as no saddle converged", "neighbours_at_the_top_Å": "H 1.48, C 2.01, O 2.36", "next_site_eV": 0.5, "neighbours_there_Å": "H 1.45, C 1.93, O 2.09, O 2.32", "guest_moves_Å": 2.0, "film's_largest_move_Å": 1.9}, {"top_eV": 1.55, "top_is": "the highest point of a pull or a band, as no saddle converged", "neighbours_at_the_top_Å": "H 1.47, C 1.97", "next_site_eV": 0.37, "neighbours_there_Å": "H 1.46, H 1.69, C 1.94, O 2.13", "guest_moves_Å": 3.3, "film's_largest_move_Å": 3.0, "lesser_sites_passed": 1}, {"top_eV": 0.84, "neighbours_at_the_top_Å": "H 1.47, C 1.94, O 2.10", "next_site_eV": 0.31, "neighbours_there_Å": "H 1.45, C 1.92, O 2.09, O 2.19", "guest_moves_Å": 2.0, "film's_largest_move_Å": 3.2}, {"top_eV": 2.3, "neighbours_at_the_top_Å": "H 1.53, O 2.07", "next_site_eV": 2.01, "neighbours_there_Å": "H 1.53, O 2.02", "guest_moves_Å": 4.1, "film's_largest_move_Å": 5.0, "lesser_sites_passed": 2}, {"neighbours_at_the_top_Å": "H 1.54, H 1.89, O 2.29", "next_site_eV": 2.03, "neighbours_there_Å": "H 1.53, O 2.01", "guest_moves_Å": 4.8, "film's_largest_move_Å": 3.6, "lesser_sites_passed": 2}], "film's_bonds_changed_at_the_end": "none", "lasting_change_in_the_film_eV": 4.52}}}, "doubts": ["Some of these results are doubtful; see the notes after them."], "notes_on_the_results": {"doubts": ["At the highest top in cell 1, in r²SCAN, r²SCAN+rVV10, HSE06 and DD-PBE0, much of the spin lies in the film, away from the guest.", "The highest top in cell 1 is the highest point of a pull or a band, as no saddle converged, so it's rough, and more often too high than too low.", "In cell 1 the guest leaves the film damaged, so a lower way probably exists, which may be a collective one.", "At the highest top in cell 2, in r²SCAN, r²SCAN+rVV10, PBEsol, HSE06 and DD-PBE0, much of the spin lies in the film, away from the guest.", "At the highest top in cell 2, the state in r²SCAN, r²SCAN+rVV10, PBEsol, HSE06 and DD-PBE0 has a moment of about 1 μB, but the structure was found with 3.", "At the highest top in cell 2, the program questions the state or energy in PBEsol (changed_orbitals).", "The highest top in cell 2 is the highest point of a pull or a band, as no saddle converged, so it's rough, and more often too high than too low.", "At the highest top in cell 3, in r²SCAN, r²SCAN+rVV10, PBEsol, HSE06 and DD-PBE0, much of the spin lies in the film, away from the guest.", "In cell 3 the guest leaves the film damaged, so a lower way probably exists, which may be a collective one."]}, "run_times": ["further relaxations at one charge, in r²SCAN at the searches' cutoff, in our DFT code, 3 runs (145 atoms): 7,488 to 10,196 s each on 16 vCPUs (AMD EPYC, AMD EPYC 9755).", "a stretch of the search for hops, in r²SCAN at the searches' cutoff, in our DFT code, 4 runs (145 atoms): 9,323 to 10,503 s each on 16 vCPUs (Intel Xeon).", "a stretch of the search for hops, in r²SCAN at the searches' cutoff, in our DFT code, 3 runs (145 atoms): 1,700 to 2,511 s each on one H100.", "single points in r²SCAN, with the search for lower states, in our DFT code, 10 runs (144 to 145 atoms): 90 to 1,860 s each on 8 vCPUs (AMD EPYC, Intel Xeon).", "single points in r²SCAN, then r²SCAN+rVV10, then PBEsol, with the search for lower states, in our DFT code, 8 runs (145 atoms): 237 to 1,460 s each on 8 vCPUs (AMD EPYC, Intel Xeon).", "single points in HSE06, then DD-PBE0, with the search for lower states, in our DFT code, 8 runs (145 atoms): 51 to 113 s each on one H100.", "relaxations of the film with the guest taken out, in r²SCAN at the searches' cutoff, in our DFT code, 3 runs (144 atoms): 485 to 964 s each on 4 vCPUs (AMD EPYC, Intel Xeon)."]}